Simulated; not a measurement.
{"formula": "Sr2FeF7", "space_group": "P2_1/c", "property": "altermagnetism and spin splitting", "method": {"name": "r²SCAN+U (U = 2.5 eV on Fe)", "program": "dft", "known_error": "Its classing of a given order agreed with a second analysis for all 137 antiferromagnets in our tests, so it is as sure as the calculated order and structure."}, "notes": ["These values belong to the calculated collinear order, which may well not be the real one, and another order would have others.", "The remaining notes are on the crystal's structure and ground state.", "In our tests on five chlorides and bromides, the gap in r²SCAN with a U was up to 1.5 eV too narrow. We have tested no fluoride, whose gap may be several eV too narrow.", "r²SCAN+U can choose the wrong magnetic order, or give one to a crystal that really has none."], "caution": "Some of these results are doubtful; see the notes after them.", "structure": {"cell": {"a": 5.387, "b": 12.084, "c": 8.142, "beta": 90.28}, "sites": [["Sr", "4e", 0.2369, 0.22, 0.4505], ["Sr", "4e", 0.2374, 0.5609, 0.3217], ["Fe", "4e", 0.2803, 0.6248, 0.7825], ["F", "4e", 0.0189, 0.7456, 0.3001], ["F", "4e", 0.0196, 0.6053, 0.594], ["F", "4e", 0.1945, 0.6316, 0.0155], ["F", "4e", 0.2113, 0.0358, 0.283], ["F", "4e", 0.3926, 0.074, 0.6275], ["F", "4e", 0.4833, 0.7337, 0.2927], ["F", "4e", 0.4872, 0.606, 0.5769]], "relaxed_in": "r²SCAN+U (U = 2.5 eV on Fe)", "starting_structure": "a guess, made by putting other elements into another crystal's structure, and relaxing or resizing it with learned potentials"}, "values": {"is_altermagnet": false, "largest_spin_moment_within_a_sphere_μB": 4.1, "best_other_order_less_best_altermagnet_meV_per_magnetic_atom": -0.2}, "ground_state": {"method": "r²SCAN+U", "program": "dft", "energy_above_hull_meV_per_atom": 10, "magnetic_order": "antiferromagnetic", "kind_of_order_is_decided_in_this_method": false}, "notes_on_the_results": {"notes": ["In the calculated order, spins are parallel out to 5.07 Å, and opposed in all of the Fe–Fe pairs at 5.21 Å and in none at 5.39 Å. The real crystal's pattern can be another.", "It isn't an altermagnet, since an inversion takes one spin's atoms to the other's, which makes the two spins' bands the same at every k-point. Of the orders that were searched, the best altermagnet lies within 0.5 meV per Fe of it, which is too close to rank. That compares the best order of each sort on the structure and k-points of the search's rougher runs, and so leaves out what each gains by relaxing.", "The remaining notes are on the crystal's structure and ground state.", "The magnetic order is undecided, since the lowest states are too close to rank with confidence."]}}